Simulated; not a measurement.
{"formula": "La2GeS", "space_group": "I4_1/amd", "property": "surface energy and work function", "of": {"face": "(1 0 0)", "termination": "La2GeS, with La2GeS at 3.03 Å beneath it as cut"}, "method": {"name": "r²SCAN+rVV10 on a slab", "program": "dft", "known_error": "In our r²SCAN tests, work functions were 0.2 eV too low on average and up to 0.7 (37 faces of 16 crystals), and five elements' mean surface energies within 21% of measurement; compounds' are untested."}, "notes": ["The surface stress is rough: in our test on one face of a metal, it went from 0.8 to 1.9 N/m with the mesh and the thickness.", "The cut breaks 5.4 La–Ge (3.03 Å) and 5.4 La–S (3.03 Å) bonds per nm², for the two new faces together.", "The slab is bare and stoichiometric. A learned potential (PET-OMat) chose its cut and starting positions, from which r²SCAN+rVV10 relaxed it. A reconstruction may have been missed, and no other thickness was tried."], "structure": {"origin_choice": 2, "cell": {"a": 6.062, "c": 12.199}, "sites": [["La", "8e", 0, 0.25, 0.1268], ["Ge", "4a", 0, 0.75, 0.125], ["S", "4b", 0, 0.25, 0.375]], "relaxed_in": "r²SCAN+rVV10", "starting_structure": "a calculated one from the Alexandria database", "slab": {"atoms": 32, "thickness_A": 12.1, "surface_cell": {"a": 6.06, "b": 12.2, "gamma": 90.0}}}, "values": {"surface_energy_J_per_m2": 0.81, "work_function_eV": 3.27, "tensile_surface_stress_averaged_over_directions_N_per_m": 1.0, "outer_atoms_move_out_from_slab_middle_A": {"Ge": 0.0, "La": -0.07, "S": -0.03}}, "ground_state": {"method": "r²SCAN+rVV10", "program": "dft", "energy_above_hull_meV_per_atom": 0, "magnetic_order": "none"}, "run_times": {"this_property": ["The learned potential PET-OMat, first guess at the structure, which DFT may not use (8 atoms): 9 s on 4 vCPUs (Intel Xeon).", "The learned potential PET-OMat, screening and relaxations of candidate slabs, 3 runs (at most 112 atoms): from 20 s (1 face) to 86 s (12 faces) on 16 vCPUs (Intel Xeon), summing to 2.2 min.", "r²SCAN+rVV10 relaxation in a fixed cell (24 atoms, 36 k-points, cell with vacuum, 4 steps): 4 s on one H100 GPU.", "r²SCAN+rVV10 relaxation in a fixed cell (24 atoms, 36 k-points, cell with vacuum, 4 steps): 26 s on 16 vCPUs (AMD EPYC).", "r²SCAN+rVV10 relaxation in a fixed cell (32 atoms, 18 k-points, cell with vacuum, 5 steps): 2.9 min on 4 vCPUs (Intel Xeon Platinum 8488C).", "r²SCAN+rVV10 single point (24 atoms, 81 k-points, cell with vacuum): 4 s on one H100 GPU.", "r²SCAN+rVV10 single point, 5 runs: from 55 s (8 atoms, 891 k-points) to 4.4 min (8 atoms, 990 k-points) on 4 vCPUs, summing to 9.8 min.", "Together these used 94 vCPU-minutes and 8 s of an H100.", "These runs were for 3 cuts of its faces together."]}}